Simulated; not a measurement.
{"material": "amorphous Co₈₀P₂₀", "nominal_atomic_percent": {"Co": 80, "P": 20}, "how_its_cells_were_made": "The learned potential PET-OMat-S 1.0 cooled 4 melts of about 100 atoms (starting temperature 1500 to 1600 K) at 17 to 18 K/ps, with its pressure corrected to DFT's, to 45% of their starting temperature, and then to 300 K in a few ps. VASP, in r²SCAN at one k-point, with collinear spin from a ferromagnetic start, then relaxed each glass's atoms and volume at 0 K. So fast a quench leaves more disorder than a real glass has, and the composition may really crystallise or unmix.", "cell": "Number 4 of 4. One cell's values scatter about the glass's.", "atoms_in_the_cell": {"Co": 80, "P": 20}, "structure": {"method": "A learned potential's quench, relaxed in r²SCAN by VASP.", "cubic_cell_side_angstrom": 10.294, "positions_angstrom": {"Co": [[8.54, 6.69, 1.75], [7.32, 4.47, 6.01], [5.02, 7.75, 4.36], [8.71, 2.73, 0.41], [10.24, 9.98, 0.7], [4.14, 7.78, 2.17], [0.21, 7.24, 10.16], [2.51, 6.92, 3.85], [3.7, 4.79, 9.61], [8.6, 0.84, 4.01], [2.31, 0.52, 0.4], [3.18, 2.91, 0.86], [5.22, 3.82, 1.36], [10.22, 3.32, 9.0], [4.43, 8.95, 10.14], [1.07, 6.36, 5.94], [3.14, 9.41, 3.84], [6.76, 8.68, 8.98], [6.23, 1.54, 4.45], [6.76, 5.64, 10.13], [0.11, 5.54, 8.29], [2.16, 6.64, 8.36], [1.75, 8.62, 1.76], [3.42, 5.39, 1.79], [10.0, 4.15, 6.21], [5.97, 3.95, 3.81], [7.57, 0.39, 0.4], [0.46, 10.06, 3.12], [3.01, 5.0, 5.46], [6.53, 2.84, 9.97], [8.44, 1.61, 8.54], [3.42, 3.6, 3.52], [9.36, 0.11, 6.43], [0.71, 2.26, 0.88], [5.69, 9.91, 2.82], [2.14, 2.43, 9.14], [1.1, 4.68, 4.13], [7.26, 9.43, 4.88], [4.88, 6.93, 8.57], [0.45, 2.29, 3.38], [4.89, 1.18, 0.77], [8.48, 6.92, 8.9], [6.5, 8.17, 1.01], [1.23, 10.01, 7.5], [1.72, 8.91, 9.49], [0.96, 6.21, 2.0], [8.12, 8.33, 6.89], [5.61, 8.53, 6.69], [1.33, 0.49, 5.14], [3.33, 9.81, 6.35], [9.05, 6.25, 6.48], [8.47, 3.32, 4.1], [7.29, 6.93, 5.04], [4.84, 3.33, 5.91], [5.75, 4.68, 8.12], [1.86, 4.18, 7.55], [3.58, 0.43, 8.71], [7.79, 2.04, 6.11], [9.76, 8.46, 5.07], [9.29, 9.5, 8.78], [5.33, 1.05, 6.8], [8.21, 4.36, 8.28], [3.44, 7.3, 6.29], [0.62, 1.98, 7.23], [1.92, 2.92, 5.39], [9.81, 4.32, 2.19], [3.71, 1.46, 4.8], [1.39, 4.78, 0.04], [7.5, 4.27, 1.63], [5.99, 6.12, 2.4], [4.43, 2.66, 8.65], [9.65, 6.14, 4.06], [8.43, 9.31, 2.39], [5.32, 5.8, 5.84], [7.07, 1.95, 2.18], [5.97, 0.55, 9.03], [0.18, 7.92, 7.51], [9.23, 5.1, 0.04], [2.53, 1.29, 2.71], [2.6, 6.97, 0.29]], "P": [[6.88, 8.04, 3.15], [4.87, 6.62, 0.45], [3.72, 9.84, 1.74], [4.86, 2.09, 2.83], [0.32, 0.98, 9.25], [6.54, 2.75, 7.7], [1.69, 3.85, 2.17], [9.29, 1.25, 1.99], [8.53, 8.49, 0.26], [3.77, 5.3, 7.45], [4.36, 5.63, 3.82], [3.51, 8.57, 8.14], [10.15, 7.93, 2.85], [2.9, 1.67, 6.98], [7.74, 5.3, 3.61], [5.06, 9.96, 5.0], [6.85, 6.49, 7.41], [1.7, 8.55, 5.42], [9.92, 2.05, 5.34], [7.3, 10.29, 7.29]]}}, "density": {"method": "The volume that VASP's r²SCAN gave after the learned potential's quench.", "known_error": "Against 31 measured amorphous metals it was 3% high on average, and its root-mean-square error in a change was 9%.", "g_per_cm3": 8.12}}